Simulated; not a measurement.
{"material": "amorphous Ga₂Si₂O₇ on GaN", "family": "amorphous insulators on GaN and silicon carbide", "design": {"channel": "GaN", "host": "Ga", "guest": "Si", "share": 0.5, "nitrogen": 0}, "what": "one cell of amorphous Ga₂Si₂O₇", "formula": "Ga22O77Si22", "method": "Quenched from the melt with the learned potential PET-MAD, which also gave the vibrations, and relaxed with its cell in r²SCAN (our DFT code). The gap with vibrations is from one snapshot, so its difference from the gap at rest is noisy. A gap is at Γ. It passes over one filled level for every 20 anions, and up to as many empty ones that are spread over fewer than ten atoms. The optical permittivity is from r²SCAN in VASP.", "check_against_measurements": {"summary": "Barriers for holes were compared with 18 photoemission values from three groups, mostly of simple oxides on GaN. A change of insulator within one group's values was 0.63 eV off, against 1.03 eV for predicting no change, but among the metal oxides alone it was hardly better than predicting no change. Barriers for electrons failed the same check (1.6 eV off, no better than no change), and oxynitrides, the interface's own dipole and the other properties are unchecked.", "properties": {"barrier for holes": {"bar": "missed, with an error in a change of 0.63 eV, where 0.5 was allowed and predicting no change gives 1.03", "least_change_taken_as_resolved": "0.65 eV"}}, "failed": {"barrier for electrons": "an error in a change of 1.63 eV, against a bar of 0.50 and 1.60 for predicting no change"}}, "known_limit": "Against 12 measured cases on GaN and SiC, ten of this method's conduction edges were within about 0.8 eV, as often high as low. MgO's was about 3 eV too low, and that of an oxide of Al and Ti 1.5 eV too high. So a change in the barrier for electrons between insulators was no better than predicting none.", "caveats": ["By our own rule, a cell is partly crystallised if its cations' strongest Bragg peak is over half a perfect crystal's. Glassy ones have 0.15 to 0.4 of it, and some lie between.", "The hybrid's gaps of these glasses can miss those of real films by about 2 eV either way. Silica's is 9.9 eV against a measured 8.9 (Afanas'ev and Stesmans, 2000), and MgO's barriers on GaN are 2.3 eV for holes and 0.1 for electrons, against a measured 1.2 and 2.8 (Supardan and colleagues, 2019)."], "quench_ps": 13.8, "partly_crystallised": false, "density_g_cm3": 3.045, "optical_permittivity_zz": 2.395, "gap_ev": {"r2scan": 3.732, "hse06": 4.917, "dielectric_dependent_pbe0": 7.43, "dielectric_dependent_pbe0_with_vibrations": 6.958}, "cations": {"Ga": {"anions_around": 4.227, "median_bond_angstrom": 1.875}, "Si": {"anions_around": 4.0, "median_bond_angstrom": 1.616}}, "largest_force_left_ev_angstrom": 0.018, "structure_from_learned_potential": {"lattice_angstrom": [[12.26, 0.0, 0.0], [0.0, 12.26, 0.0], [0.0, 0.0, 12.26]], "sites_fractional": [["O", 0.8692, 0.1608, 0.0088], ["O", 0.7583, 0.1718, 0.7834], ["O", 0.5705, 0.0355, 0.7146], ["Si", 0.1331, 0.381, 0.7238], ["Si", 0.5244, 0.494, 0.139], ["Si", 0.6973, 0.2727, 0.8345], ["Ga", 0.896, 0.4502, 0.8254], ["O", 0.5865, 0.5504, 0.2388], ["O", 0.3494, 0.5883, 0.545], ["O", 0.7958, 0.939, 0.752], ["Si", 0.3501, 0.3342, 0.2592], ["Ga", 0.018, 0.6855, 0.3948], ["O", 0.0738, 0.1458, 0.8875], ["Si", 0.9116, 0.6008, 0.0198], ["O", 0.7775, 0.3719, 0.885], ["O", 0.1059, 0.8182, 0.0315], ["Ga", 0.327, 0.4698, 0.0299], ["O", 0.2332, 0.3468, 0.7995], ["Ga", 0.0679, 0.6466, 0.7471], ["O", 0.3167, 0.2228, 0.1972], ["O", 0.9473, 0.0043, 0.3921], ["Ga", 0.9915, 0.2345, 0.9802], ["Ga", 0.3921, 0.2519, 0.4926], ["O", 0.5026, 0.1687, 0.5661], ["Ga", 0.1252, 0.5493, 0.2319], ["O", 0.4068, 0.22, 0.7839], ["Ga", 0.2545, 0.8851, 0.05], ["O", 0.8344, 0.5054, 0.0816], ["O", 0.2274, 0.3853, 0.2743], ["O", 0.6198, 0.333, 0.7482], ["O", 0.0428, 0.2825, 0.7255], ["O", 0.7374, 0.6932, 0.2934], ["Ga", 0.9707, 0.8988, 0.4884], ["O", 0.2447, 0.5574, 0.9299], ["O", 0.3982, 0.3838, 0.9324], ["O", 0.1923, 0.9519, 0.9127], ["O", 0.4246, 0.0085, 0.2641], ["Ga", 0.8821, 0.4321, 0.2088], ["O", 0.2797, 0.8844, 0.3692], ["O", 0.4287, 0.3602, 0.5969], ["O", 0.1394, 0.7483, 0.8342], ["O", 0.2882, 0.7956, 0.5622], ["Ga", 0.997, 0.788, 0.1395], ["Si", 0.493, 0.0398, 0.6128], ["Si", 0.6414, 0.6293, 0.5536], ["Si", 0.2921, 0.6787, 0.6214], ["O", 0.0822, 0.4949, 0.7881], ["Si", 0.2141, 0.8665, 0.4798], ["O", 0.1356, 0.5791, 0.3869], ["O", 0.6412, 0.2424, 0.9543], ["O", 0.449, 0.5831, 0.0702], ["O", 0.2525, 0.5825, 0.16], ["Si", 0.3347, 0.2865, 0.8702], ["O", 0.9911, 0.3754, 0.9304], ["Si", 0.9232, 0.9518, 0.7367], ["Ga", 0.3849, 0.098, 0.1526], ["Si", 0.5674, 0.8462, 0.4597], ["O", 0.0955, 0.8086, 0.4545], ["O", 0.4885, 0.1184, 0.054], ["O", 0.1765, 0.1133, 0.7011], ["O", 0.3449, 0.6832, 0.7409], ["O", 0.79, 0.4844, 0.3101], ["O", 0.0896, 0.1984, 0.0927], ["Si", 0.8831, 0.5899, 0.6195], ["Ga", 0.5068, 0.265, 0.6905], ["O", 0.0394, 0.5724, 0.0463], ["O", 0.8142, 0.8963, 0.2535], ["O", 0.6919, 0.8636, 0.42], ["O", 0.3636, 0.0224, 0.6373], ["O", 0.6469, 0.0252, 0.9364], ["O", 0.574, 0.7431, 0.5423], ["Si", 0.0635, 0.1536, 0.7537], ["O", 0.5782, 0.5547, 0.6412], ["O", 0.5251, 0.9556, 0.5167], ["O", 0.6063, 0.4364, 0.0595], ["Si", 0.3888, 0.8882, 0.295], ["Ga", 0.4539, 0.5014, 0.5936], ["O", 0.1947, 0.3949, 0.0484], ["O", 0.9391, 0.6802, 0.6964], ["Ga", 0.2809, 0.6871, 0.8719], ["O", 0.0303, 0.4211, 0.2191], ["O", 0.8112, 0.3059, 0.1475], ["O", 0.1576, 0.4099, 0.5985], ["O", 0.2694, 0.1774, 0.5157], ["O", 0.9623, 0.0789, 0.7219], ["Ga", 0.1102, 0.4776, 0.9537], ["Ga", 0.3486, 0.6856, 0.1199], ["O", 0.635, 0.5656, 0.4372], ["Si", 0.2499, 0.0768, 0.5976], ["Ga", 0.1168, 0.5259, 0.5226], ["Ga", 0.7379, 0.3861, 0.0317], ["Ga", 0.1856, 0.1051, 0.9898], ["O", 0.0318, 0.6791, 0.2433], ["O", 0.01, 0.9247, 0.1956], ["O", 0.8923, 0.584, 0.8914], ["Si", 0.0964, 0.86, 0.902], ["Ga", 0.1462, 0.3153, 0.1666], ["O", 0.3491, 0.8215, 0.1826], ["O", 0.1629, 0.6367, 0.6271], ["Si", 0.6116, 0.1221, 0.015], ["O", 0.7686, 0.6422, 0.5814], ["O", 0.4863, 0.8211, 0.3564], ["O", 0.9872, 0.9004, 0.846], ["O", 0.2599, 0.0239, 0.0983], ["O", 0.876, 0.4726, 0.6797], ["Ga", 0.6951, 0.0354, 0.7973], ["Si", 0.6913, 0.5707, 0.3179], ["O", 0.9698, 0.8904, 0.6309], ["O", 0.8881, 0.7219, 0.0641], ["O", 0.3288, 0.7672, 0.9884], ["Si", 0.8138, 0.1681, 0.1273], ["O", 0.8925, 0.7789, 0.4161], ["O", 0.1805, 0.9811, 0.5349], ["Si", 0.9156, 0.9848, 0.2654], ["Si", 0.7814, 0.8064, 0.3433], ["O", 0.4218, 0.4128, 0.1745], ["O", 0.6895, 0.1282, 0.1247], ["O", 0.2876, 0.1998, 0.9545], ["O", 0.8805, 0.1053, 0.2212], ["O", 0.4206, 0.3208, 0.3679], ["O", 0.9683, 0.5784, 0.511]]}, "structure_after_r2scan": {"lattice_angstrom": [[12.228, 0.157, -0.213], [0.157, 12.046, 0.013], [-0.213, 0.013, 12.532]], "sites_fractional": [["O", 0.8764, 0.1632, 0.0066], ["O", 0.7295, 0.1641, 0.7842], ["O", 0.5608, 0.0007, 0.7219], ["Si", 0.1337, 0.3796, 0.7237], ["Si", 0.5327, 0.4855, 0.1456], ["Si", 0.6833, 0.2699, 0.8439], ["Ga", 0.8808, 0.4534, 0.8268], ["O", 0.5987, 0.5602, 0.2295], ["O", 0.3514, 0.5821, 0.5584], ["O", 0.7921, 0.9356, 0.7572], ["Si", 0.3629, 0.3379, 0.2664], ["Ga", 0.0078, 0.6841, 0.3925], ["O", 0.074, 0.1497, 0.8831], ["Si", 0.9001, 0.6121, 0.003], ["O", 0.7739, 0.3631, 0.8892], ["O", 0.1031, 0.8257, 0.035], ["Ga", 0.3414, 0.4665, 0.9929], ["O", 0.2356, 0.335, 0.7969], ["Ga", 0.0779, 0.6518, 0.7491], ["O", 0.314, 0.2341, 0.1955], ["O", 0.9532, 0.0098, 0.3948], ["Ga", 0.9937, 0.2411, 0.975], ["Ga", 0.3846, 0.2411, 0.5047], ["O", 0.4979, 0.1534, 0.5785], ["Ga", 0.1392, 0.5446, 0.2513], ["O", 0.4079, 0.1972, 0.7807], ["Ga", 0.2541, 0.8855, 0.0573], ["O", 0.8448, 0.5104, 0.0762], ["O", 0.2482, 0.4115, 0.2618], ["O", 0.6036, 0.3392, 0.7615], ["O", 0.0412, 0.2841, 0.7214], ["O", 0.7421, 0.7056, 0.2826], ["Ga", 0.9705, 0.9022, 0.492], ["O", 0.2549, 0.5646, 0.9138], ["O", 0.4131, 0.3695, 0.9141], ["O", 0.1929, 0.9544, 0.918], ["O", 0.4136, 0.0132, 0.2725], ["Ga", 0.8996, 0.4392, 0.201], ["O", 0.2668, 0.8853, 0.3614], ["O", 0.4228, 0.3514, 0.6048], ["O", 0.1443, 0.7555, 0.8372], ["O", 0.2927, 0.7915, 0.5481], ["Ga", 0.999, 0.7766, 0.1401], ["Si", 0.4839, 0.0217, 0.6211], ["Si", 0.649, 0.6223, 0.5428], ["Si", 0.2971, 0.6833, 0.6232], ["O", 0.0911, 0.497, 0.7862], ["Si", 0.2091, 0.8631, 0.4714], ["O", 0.1318, 0.5772, 0.3978], ["O", 0.6324, 0.2383, 0.9588], ["O", 0.4323, 0.561, 0.0817], ["O", 0.2203, 0.6286, 0.1689], ["Si", 0.3401, 0.2708, 0.8624], ["O", 0.9909, 0.3832, 0.9233], ["Si", 0.9171, 0.9538, 0.7373], ["Ga", 0.3833, 0.1004, 0.1559], ["Si", 0.5579, 0.8393, 0.4579], ["O", 0.0905, 0.8042, 0.4536], ["O", 0.4959, 0.1173, 0.0731], ["O", 0.1651, 0.1002, 0.7008], ["O", 0.3507, 0.703, 0.74], ["O", 0.8084, 0.4937, 0.2983], ["O", 0.1018, 0.2094, 0.0801], ["Si", 0.8855, 0.5945, 0.6267], ["Ga", 0.5063, 0.2539, 0.696], ["O", 0.0327, 0.5953, 0.0026], ["O", 0.8042, 0.9173, 0.2649], ["O", 0.6797, 0.8617, 0.4188], ["O", 0.354, 0.0092, 0.6415], ["O", 0.6404, 0.0179, 0.9447], ["O", 0.5682, 0.7314, 0.5353], ["Si", 0.057, 0.153, 0.7524], ["O", 0.5944, 0.533, 0.6187], ["O", 0.5108, 0.9454, 0.519], ["O", 0.6101, 0.4409, 0.0563], ["Si", 0.3784, 0.8894, 0.2948], ["Ga", 0.4604, 0.4911, 0.5964], ["O", 0.2101, 0.4096, 0.0385], ["O", 0.9423, 0.6812, 0.7077], ["Ga", 0.2911, 0.7014, 0.8685], ["O", 0.0481, 0.4222, 0.2063], ["O", 0.8223, 0.311, 0.1431], ["O", 0.1592, 0.4099, 0.6026], ["O", 0.2596, 0.1743, 0.5265], ["O", 0.9495, 0.085, 0.7249], ["Ga", 0.1134, 0.486, 0.9445], ["Ga", 0.3407, 0.6817, 0.1214], ["O", 0.6588, 0.5696, 0.4251], ["Si", 0.24, 0.0684, 0.6009], ["Ga", 0.1162, 0.5317, 0.5327], ["Ga", 0.7459, 0.3968, 0.0318], ["Ga", 0.1883, 0.1067, 0.9847], ["O", 0.0144, 0.6626, 0.2458], ["O", 0.006, 0.9082, 0.2104], ["O", 0.8463, 0.5862, 0.8876], ["Si", 0.0958, 0.8641, 0.9068], ["Ga", 0.17, 0.3223, 0.1529], ["O", 0.3473, 0.8246, 0.1812], ["O", 0.1679, 0.6443, 0.632], ["Si", 0.6136, 0.1188, 0.0231], ["O", 0.7698, 0.6495, 0.5871], ["O", 0.475, 0.8159, 0.3562], ["O", 0.9873, 0.9054, 0.8451], ["O", 0.2601, 0.0289, 0.0992], ["O", 0.877, 0.4737, 0.6832], ["Ga", 0.6829, 0.0215, 0.8073], ["Si", 0.7062, 0.5795, 0.3071], ["O", 0.9625, 0.8951, 0.6316], ["O", 0.8829, 0.7317, 0.0573], ["O", 0.3324, 0.7675, 0.9932], ["Si", 0.8264, 0.1712, 0.1238], ["O", 0.8864, 0.7852, 0.4189], ["O", 0.1726, 0.9767, 0.5304], ["Si", 0.919, 0.9864, 0.2708], ["Si", 0.7755, 0.8178, 0.3437], ["O", 0.4618, 0.3923, 0.2025], ["O", 0.704, 0.1273, 0.1231], ["O", 0.2971, 0.1943, 0.9544], ["O", 0.8992, 0.1086, 0.2158], ["O", 0.4118, 0.3059, 0.3818], ["O", 0.968, 0.5844, 0.5213]]}, "run_times": ["r²SCAN and HSE06 on the channel's crystal in our DFT code (4 atoms): 11 s on 16 vCPUs (Intel Xeon).", "melt, quench and vibrations of the glass with PET-MAD, 6 runs (121 atoms): 2,472 to 2,570 s each on 4 vCPUs (AMD EPYC).", "r²SCAN relaxation of the glass in our DFT code, 6 runs (121 atoms): 271 to 536 s each on 16 vCPUs (AMD EPYC, Intel Xeon).", "levels of the glass in our DFT code, once with HSE06 and twice with dielectric-dependent PBE0, 6 runs (121 atoms): 306 to 722 s each on 16 vCPUs (AMD EPYC).", "melt and quench of the insulator on the channel with PET-MAD, 10 runs (298 atoms): 1,031 to 2,038 s each on 16 vCPUs (AMD EPYC, Intel Xeon).", "r²SCAN relaxation of the stack in our DFT code, 10 runs (388 atoms): 245 to 901 s each on 16 vCPUs (AMD EPYC, Intel Xeon)."]}